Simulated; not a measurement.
{"formula": "Hf2Se3", "space_group": "C2/m", "property": "Bader charges", "method": {"name": "r²SCAN, with Bader's analysis of the density", "program": "our DFT code", "known_error": "In our tests on over 100 crystals, our DFT code's and VASP's mean charges of an element differed by 0.01 e in the median, and by about 0.3 e at most, in perchlorates, where our DFT code's match a calculation with all the electrons."}, "notes": ["A Bader charge is not an oxidation state: in a salt it's usually smaller, and in an alloy it also counts how the atoms share the space.", "Our own script averages the atoms' charges, and gives any maximum of the density on a bond between two like atoms of a non-metal or metalloid to those atoms.", "Electrons between the atoms, as in an electride, count as an atom's unless the density has a maximum there.", "The values leave out spin–orbit coupling."], "structure": {"cell": {"a": 6.463, "b": 11.173, "c": 6.591, "beta": 108.98}, "sites": [["Hf", "2a", 0, 0, 0], ["Hf", "2d", 0, 0.5, 0.5], ["Hf", "4g", 0, 0.3277, 0], ["Se", "4i", 0.245, 0, 0.7479], ["Se", "8j", 0.2497, 0.3303, 0.7368]], "relaxed_in": "r²SCAN", "starting_structure": "a calculated one from the Alexandria database"}, "values": {"mean_charges_e": {"Hf": 1.85, "Se": -1.24}, "mean_basin_volumes_Å3": {"Hf": 13.9, "Se": 28.2}}, "ground_state": {"method": "r²SCAN", "program": "our DFT code", "energy_above_hull_meV_per_atom": 37, "magnetic_order": "none"}, "notes_on_the_results": {"notes": ["The remaining notes are on the crystal's structure and ground state.", "Another structure of this formula, one from the Materials Project in space group Cc, lies 19 meV per atom below the crystal."]}, "run_times": {"this_property": ["Our DFT code, r²SCAN single point with Bader charges (10 atoms, 448 k-points): 20 s on 16 vCPUs (AMD EPYC)."]}}